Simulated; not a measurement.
{"formula": "Ba2Ca6Ir", "space_group": "Fm-3m", "property": "plasma frequency and Fermi velocity", "method": {"name": "r²SCAN", "program": "The DFT code and BoltzTraP2 26.3.1", "known_error": "In our tests on 28 metals, its plasma frequencies missed the measured ones by 13% in the median and were mostly too high, most of all in the magnets Fe and FeSn, at 1.7 and 2.6 times the measured."}, "notes": ["BoltzTraP2 interpolated the bands from 2456 irreducible k-points. The sums over the Fermi surface are at 300 K, without spin–orbit coupling. The plasma frequency is Drude's, unscreened. All electrons are taken to have one mean free path λ, which isn't calculated. Correlations that make electrons heavier are left out.", "These are the figures of the magnetic order that is given, and can change much with that order."], "caution": "The crystal's structure or ground state is in some doubt; see the notes after the results.", "values": {"plasma_frequency_eV": 2.32, "resistivity_times_mean_free_path_1e-16_ohm_m2": 32.4}, "structure": {"cell": {"a": 11.605}, "sites": [["Ba", "8c", 0.25, 0.25, 0.25], ["Ca", "24e", 0.2397, 0, 0], ["Ir", "4a", 0, 0, 0]], "relaxed_in": "r²SCAN", "starting_structure": "a calculated one from the Alexandria database"}, "ground_state": {"method": "r²SCAN", "program": "dft", "energy_above_hull_meV_per_atom": 19, "magnetic_order": "ferromagnetic"}, "notes_on_the_results": {"notes": ["The mean plasma frequency is 1.21 eV for the majority spin and 1.97 eV for the minority spin, which add in squares. In these sums the two spins have 0.37 and 0.48 states per eV and atom, with root-mean-square velocities of 2.57 and 3.68 × 10⁵ m/s. With one relaxation time, the current's spin polarisation is 45%, in favour of the minority spin.", "The remaining notes are on the crystal's structure and ground state.", "DFT often gives a metal weak moments that the real one lacks, so this one's may not be real."]}, "run_times": {"this_property": ["r²SCAN single point with band energies, 15 runs (9 atoms, 6×6×6 k-mesh, spin-polarised): from 18 s (bands at 29 k-points) to 79 s (bands at 819 k-points) on 16 vCPUs (AMD EPYC), summing to 11 min.", "BoltzTraP2, band interpolation and Boltzmann transport, 7 runs (9 atoms, 14 bands): from 2 s (16 irreducible k-points) to 98 s (2,456 irreducible k-points) on 4 vCPUs (AMD EPYC), summing to 2.3 min.", "Together these used 3.0 vCPU-hours."]}}